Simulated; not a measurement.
{"formula": "Tl6SBr4", "space_group": "P4/mnc", "property": "band gap under pressure", "method": {"name": "r²SCAN+rVV10, from cells of slightly less and more volume with the shape and atoms relaxed, at 0 K", "program": "dft", "known_error": "In our tests of r²SCAN on nine mostly stiff crystals without moments, the gap's dE/d ln V was on average 1.0 eV from the measured one and its dE/dP 7 meV per GPa, though a soft crystal's error per GPa can be many times that."}, "notes": ["The slopes leave out spin–orbit coupling, which can change them.", "The remaining notes are on the crystal's structure and ground state.", "Without spin–orbit coupling, the gap in r²SCAN+rVV10 of a halide of Tl or Pb is typically about 10% too narrow.", "With spin–orbit coupling a gap in r²SCAN+rVV10 is usually too narrow, so it needn't be nearer the real one than the gap without."], "structure": {"cell": {"a": 8.625, "c": 9.327}, "sites": [["Tl", "4e", 0, 0, 0.3053], ["Tl", "8h", 0.1152, 0.3219, 0], ["S", "2a", 0, 0, 0], ["Br", "8g", 0.1628, 0.6628, 0.25]], "relaxed_in": "r²SCAN+rVV10", "starting_structure": "a calculated one from the Materials Project"}, "values": {"gap_slope_with_pressure_meV_per_GPa": -152, "gap_slope_with_log_volume_eV": 3.03, "least_direct_gap_slope_with_log_volume_eV": 3.03, "hydrostatic_bulk_modulus_GPa": 19.9}, "ground_state": {"method": "r²SCAN+rVV10", "program": "dft", "energy_above_hull_meV_per_atom": 0, "band_gap_eV": 1.81, "band_gap_with_spin_orbit_eV": 1.58, "magnetic_order": "none"}, "notes_on_the_results": {"notes": ["With 2% less and more volume (steps of 0.02 in ln V), and the shape and atoms relaxed, the pressure changes by +0.42 and −0.37 GPa, which is a bulk modulus of 19.9 GPa. Each 1% of volume changes a by 0.38% and c by 0.24%.", "The r²SCAN+rVV10 gap changes by −61 meV when squeezed and by +61 meV when stretched, so dE/d ln V is 3.03 eV and dE/dP is −152.2 meV per GPa.", "The gap stays direct, so the least direct gap has nearly the same slope."]}, "run_times": {"this_property": ["r²SCAN+rVV10 relaxation in a fixed cell, 5 runs (22 atoms, 54 k-points): from 10 s (1 step) to 27 s (4 steps) on 16 vCPUs (AMD EPYC), summing to 79 s.", "r²SCAN+rVV10 single point with band energies, 3 runs (22 atoms, 3×3×3 k-mesh, bands at 21 k-points): 12 to 13 s each on 16 vCPUs (AMD EPYC), summing to 37 s.", "Together these used 31 vCPU-minutes."]}}